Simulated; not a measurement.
{"reaction": "[Co(H₂O)₆]³⁺ + Cl⁻ ⇌ [CoCl(H₂O)₅]²⁺ + H₂O", "what": "Binding of Cl⁻, to give Co(III) with 1 × chloride, at a net charge of +2", "ligand": {"name": "chloride", "as_a_neutral_molecule": "HCl", "SMILES_without_its_movable_protons,_and_with_its_donors_numbered": "[Cl-:1]"}, "about": "An equilibrium in water at 25 °C and infinite dilution, of the sort that decides what wet etches, cleans and polishes dissolve and keep in solution. A complex here has one central atom, and is given in its lowest form found, with whatever number of bound waters that has. Ions and ligands are crossed to fill series, so many of these species would really precipitate, polymerise or react further, or form too slowly to be seen, and none of that is considered.", "series": ["Binding of Cl⁻, to give M(III) with 1 × chloride, at a net charge of +2", "Binding of L, with a charge of −1, to give Co(III) with 1 × L, at a net charge of +2", "Binding of Cl⁻, to give Co(III) with n × chloride, at a net charge of +3 − n"], "method": {"solvent": "There are two models of the water, both inside a continuum. The fuller one gives each solute 12 explicit outer waters, beyond any that are bound to its centre. The other has no outer waters. The continuum has no hydrogen bonds, and hydrates small or highly charged ions too weakly, so without outer waters a reaction that neutralises charge is often too favourable by many powers of ten.", "structures": "The learned potential OrbMol-v2, with a cheap continuum and corrections from DFT, searched the number of bound waters, the donors, the protons' places, the shape and the conformation. The lowest forms were then relaxed in B3LYP-D4 by PySCF, in C-PCM water with SMD's radii, with def2-SVP on H to F, def2-TZVP on heavier atoms (less the main groups' f functions), and diffuse functions on N, chalcogens and halogens. They were ranked by their free energy in ωB97M-V, the main method, less 8 kJ/mol for each bound water, which is our estimate of its gain from outer waters. The lowest was given outer waters, as were any close second and any likely form with one or two more bound waters, which may last only among outer ones. The lowest of those was then taken, by that method and the potential's vibrations, or by DFT's own where those were in doubt. It's used in every method. The model with no outer waters uses the form from which that cluster was begun, which needn't be its own lowest. Except under its clusters, a species is described below as it is with no outer waters.", "outer_waters": "The learned potential searched about 250 arrangements of the outer waters on that form, and B3LYP-D4 relaxed the whole of the likeliest cluster in which the solute keeps its protons and ligands. Its vibrations are from one-sided differences of DFT's forces, less the potential's estimate of their anharmonic error. A solute X has the chemical potential of X(H₂O)₁₂, less that of (H₂O)₁₂ at a twelfth of the liquid's concentration. One minimum so stands for the liquid's many arrangements. Bound waters may come off as it relaxes, which leaves more than 12 outer ones, and those further ones are subtracted at water's own chemical potential. The solute's conformation isn't searched again among the waters, so it may keep an inner hydrogen bond that they would really open. A free ligand, or an ion with only water's ligands, usually has the mean of two or three independent searches. Any CCSD(T) value with outer waters is ωB97M-V's, plus what CCSD(T) changes in the reaction without them, in which each proton is for this counted as H₃O⁺ less H₂O. There is none if a species has another form among the waters.", "free_energies": "All methods share the terms for nuclear motion: a rigid rotor with B3LYP-D4's unscaled harmonic vibrations, from differences of its forces, with Grimme's free-rotor entropy for modes under about 100 cm⁻¹. Small imaginary wavenumbers, which waters' nearly free turns often give, count as real. The terms include the spin's multiplicity and the symmetry number, which for a complex and its clusters is that of its donors on the nearest ideal polyhedron, halved if it's chiral and its ligand isn't. A linear complex has the whole molecule's, if that is larger. Other forms, conformers and orbital degeneracy aren't counted. Solutes are at 1 mol/L, and water is the pure liquid.", "stand_ins": "So it searched again, with a closed-shell element standing in for the centre, for the forms of [CoCl(H₂O)₅]²⁺. DFT relaxed both results with the real element, and the second was taken if it was clearly lower or a new form.", "energies": "Final energies are single points by PySCF, in the def2-TZVPD basis with density fitting, in SMD's continuum of water at 25 °C, with SMD18's radii for Br and I and at least 2 Å for each metal. Elements past Kr have def2's scalar-relativistic core potentials, and there is no other relativity, no spin–orbit coupling and no counterpoise correction. The second continuum is C-PCM, with 1.2 times the van der Waals radii (1.32 Å for H, and at least 2.4 Å for metals) and no surface tensions. The values in a vacuum are on the same structures. There most ions with two or more negative charges don't bind their last electrons, which only the basis holds in. CCSD(T) is a composite estimate of its basis limit in a vacuum, with ωB97M-V's solvation energy added: Hartree–Fock in quadruple zeta, MP2's correlation extrapolated from triple and quadruple zeta (both by PySCF), and Psi4's DLPNO-CCSD(T) less its local MP2 in triple zeta, with its normal cut-offs, but for a tight one on pairs and looser ones on triples. The bases are jun-cc-pV(n+d)Z for H, B to F and Al to Cl, cc-pwCVnZ for the d block, and aug-cc-pwCVnZ less its highest diffuse shell for the heavier p block, with core potentials from Cu on. The d block's outer cores and the heavier p block's d shells are correlated, and other cores are frozen. On 14 small reactions of ours, the local approximation was 0.014 eV (0.6% of their mean size) from canonical CCSD(T) on average, and at most 0.04 eV (3%), and bound every complex a little too weakly.", "water": "With outer waters, a water molecule's chemical potential is the step from (H₂O)₁₂ to (H₂O)₁₃, by the means of about 16 searches of each. Without them, it's that of one molecule in the continuum, at 55.34 mol/L.", "properties": "Charges, spins and Wiberg's bond orders are of ωB97M-V's orbitals in SMD, in intrinsic atomic orbitals that are built on the free atoms' Hartree–Fock orbitals. The frontier levels are that calculation's too, where the lowest empty one is often a diffuse state, and the dipole is about the centre of mass.", "tests": "Of 464 species that were searched again with twice the starts, 13 came out over 14 kJ/mol lower with outer waters, which is 2.5 powers of ten in a constant, and 13 as much higher. The largest fall was 25 kJ/mol. Of 925 searches of outer waters on ions that had several, 1 ended over 25 kJ/mol above their middle one, or the lower of two. Such a stray is left out, but wouldn't be noticed in a complex with a ligand, which nearly always has only one. In 189 reactions with no outer waters, ωB97M-V/def2-QZVPPD was 2.9 kJ/mol from the main method on average (4.2% of their free energies' mean size). In 189 reactions with no outer waters, ωB97M-V by Psi4 was 0.9 kJ/mol from the main method on average (1.3% of their free energies' mean size).", "runs": "The runs below include those on rival forms, whose warnings needn't apply to the forms that are used."}, "doubts": ["Some of these results are doubtful; see the notes after them."], "results": [{"model": "with 12 outer waters", "equation": "[Co(H₂O)₆]³⁺ + Cl⁻ ⇌ [CoCl(H₂O)₅]²⁺ + H₂O", "known_error": "Against 553 binding constants that were measured, or follow from measured constants, ωB97M-V's values with 12 outer waters were 2.5 powers of ten off on average (50% of their mean size), with a mean error of +1.8. The other methods' average misses were: PBE0-D3(BJ) 3.3, r²SCAN-D4 2.9, CCSD(T) 2.5 (on 131). Between like-charged cases that differ only in the ion or the ligand, the 2741 changes were off by 67% of their measured mean size, and 92% of the 1754 of a power of ten or more had the right sign. Within one oxidation state, the 2708 changes were off by 67% of their measured mean size, and 92% of the 1736 of a power of ten or more had the right sign. The check of ωB97M-V, whose marks were 2 powers of ten, 50% and 85%, was missed. For the 270 with a ligand that we class, like this one, as binding by one donor, the mean error was +0.3, with a standard deviation of 1.9. For the 51 with this case's charges, the mean error was +0.3, with a standard deviation of 2.1. For the 2 with this ion, the mean error was +4.0. For the 39 with this ligand, the mean error was −1.0, with a standard deviation of 2.0.", "scatter": "Independent searches of one solute's outer waters scatter by about 6 kJ/mol, which here is a standard deviation of about 1.3 in the value.", "log₁₀ K of binding": {"ωB97M-V": 0.8, "PBE0-D3(BJ)": 1.0, "r²SCAN-D4": 1.0, "CCSD(T)": 5.6}, "agreement": "The 4 methods agree in sign, and span 4.8. They share the structures and the model of the water, whose errors aren't in that spread."}, {"model": "with no outer waters", "equation": "[Co(H₂O)₆]³⁺ + Cl⁻ ⇌ [CoCl(H₂O)₅]²⁺ + H₂O", "known_error": "Against 553 binding constants that were measured, or follow from measured constants, ωB97M-V's values with no outer waters were 9.3 powers of ten off on average (185% of their mean size), with a mean error of +9.3. The other methods' average misses were: PBE0-D3(BJ) 10.0, r²SCAN-D4 10.1, LC-ωPBE-D3(BJ) 10.4, CCSD(T) 9.1 (on 188). Between like-charged cases that differ only in the ion or the ligand, the 2741 changes were off by 121% of their measured mean size, and 93% of the 1754 of a power of ten or more had the right sign. Within one oxidation state, the 2708 changes were off by 120% of their measured mean size, and 93% of the 1736 of a power of ten or more had the right sign. The check of ωB97M-V, whose marks were 2 powers of ten, 50% and 85%, was missed. For the 270 with a ligand that we class, like this one, as binding by one donor, the mean error was +6.9, with a standard deviation of 5.1. For the 51 with this case's charges, the mean error was +10.5, with a standard deviation of 5.4. For the 2 with this ion, the mean error was +27.5. For the 39 with this ligand, the mean error was +8.3, with a standard deviation of 4.2.", "log₁₀ K of binding": {"ωB97M-V": 14.4, "PBE0-D3(BJ)": 15.7, "r²SCAN-D4": 15.7, "LC-ωPBE-D3(BJ)": 15.6, "CCSD(T)": 19.2}, "agreement": "The 5 methods agree in sign, and span 4.8, or 33% of ωB97M-V's value. They share the structures and the model of the water, whose errors aren't in that spread.", "in_another_continuum": {"ωB97M-V in C-PCM": 19.1}}], "free_energy's_parts_kJ_per_mol": {"ωB97M-V energy in a vacuum": -1384.2, "ωB97M-V SMD solvation": 1320.4, "B3LYP-D4 nuclear motion, with spin and symmetry": -18.6, "total with no outer waters": -82.4, "ωB97M-V change to the model with outer waters": 77.8, "total with 12 outer waters": -4.6}, "second_search": {"about": "The species were searched again, with twice the starts and other random numbers, and their outer waters once more. The record's other values are the first search's.", "equation": "[Co(H₂O)₆]³⁺ + Cl⁻ ⇌ [CoCl(H₂O)₅]²⁺ + H₂O", "ωB97M-V's log₁₀ K of binding": {"with 12 outer waters": -1.1, "with no outer waters": 14.5}, "ωB97M-V_free_energy_above_the_first_search's_form_with_no_outer_waters_kJ_per_mol": {"[Co(H₂O)₆]³⁺": 1.9, "Cl⁻": 0.0, "[CoCl(H₂O)₅]²⁺": 1.8}}, "species": [{"species": "[Co(H₂O)₆]³⁺", "spin": "singlet", "spins_tried": ["singlet", "quintet"], "coordination_number": 6, "shape": "octahedral", "bonds_to_the_centre": [{"donor": "H₂O", "B3LYP-D4_lengths_Å": [1.91, 1.91, 1.911, 1.911, 1.911, 1.911], "ωB97M-V_bond_orders": [0.37, 0.37, 0.37, 0.37, 0.37, 0.36]}], "ωB97M-V_charges_e": {"Co": 1.54, "H₂O, on average": 0.24}, "most_positive_proton": {"on": "O", "ωB97M-V_charge_e": 0.46, "B3LYP-D4_bond_length_Å": 0.976}, "ωB97M-V_levels_eV": {"highest filled": -13.419, "lowest empty": -1.628}, "ωB97M-V_dipole_D": 0.04, "ωB97M-V_SMD_solvation_energy_kJ_per_mol": -2060.3, "CCSD_T1_diagnostic": 0.0243, "B3LYP-D4_zero_point_energy_kJ_per_mol": 414.8, "B3LYP-D4_symmetric_stretch_of_the_bonds_to_the_centre_cm⁻¹": 479, "symmetry_number": 24, "searched": {"relaxations by the learned potential": 660, "constitutions ranked by DFT": 13, "forms that DFT began to relax": 17}, "other_forms": [{"form": "[Co(H₂O)₆]³⁺", "spin": "quintet", "shape": "octahedral", "donors": {"H₂O": 6}, "free_energy_above_it_with_no_outer_waters_kJ_per_mol": {"ωB97M-V": 48.0, "PBE0-D3(BJ)": 7.3, "r²SCAN-D4": 40.2, "LC-ωPBE-D3(BJ)": 44.9}}], "its_clusters_with_outer_waters": [{"hydrogen_bonds_given_to_the_outer_waters": 12, "hydrogen_bonds_taken_from_them": 1, "ωB97M-V_charge_on_them_e": 1.0, "B3LYP-D4_bonds_to_the_centre_Å": {"H₂O": [1.903, 1.908, 1.917, 1.922, 1.932, 1.935]}, "ωB97M-V_chemical_potential_less_that_with_no_outer_waters_kJ_per_mol": -106.9}, {"hydrogen_bonds_given_to_the_outer_waters": 12, "hydrogen_bonds_taken_from_them": 2, "ωB97M-V_charge_on_them_e": 1.0, "B3LYP-D4_bonds_to_the_centre_Å": {"H₂O": [1.906, 1.911, 1.916, 1.928, 1.935, 1.939]}, "ωB97M-V_chemical_potential_less_that_with_no_outer_waters_kJ_per_mol": -105.2}, {"hydrogen_bonds_given_to_the_outer_waters": 12, "hydrogen_bonds_taken_from_them": 0, "ωB97M-V_charge_on_them_e": 1.06, "B3LYP-D4_bonds_to_the_centre_Å": {"H₂O": [1.906, 1.91, 1.916, 1.918, 1.925, 1.927]}, "ωB97M-V_chemical_potential_less_that_with_no_outer_waters_kJ_per_mol": -120.7}]}, {"species": "Cl⁻", "spin": "singlet", "ωB97M-V_most_negative_donor's_charge_e": -1.0, "ωB97M-V_levels_eV": {"highest filled": -8.9, "lowest empty": 2.17}, "ωB97M-V_dipole_D": 0.0, "ωB97M-V_SMD_solvation_energy_kJ_per_mol": -269.7, "CCSD_T1_diagnostic": 0.0066, "B3LYP-D4_zero_point_energy_kJ_per_mol": 0.0, "symmetry_number": 1, "its_clusters_with_outer_waters": [{"hydrogen_bonds_given_to_the_outer_waters": 0, "hydrogen_bonds_taken_from_them": 4, "ωB97M-V_charge_on_them_e": -0.25, "ωB97M-V_chemical_potential_less_that_with_no_outer_waters_kJ_per_mol": -32.2}, {"hydrogen_bonds_given_to_the_outer_waters": 0, "hydrogen_bonds_taken_from_them": 4, "ωB97M-V_charge_on_them_e": -0.27, "ωB97M-V_chemical_potential_less_that_with_no_outer_waters_kJ_per_mol": -30.5}, {"hydrogen_bonds_given_to_the_outer_waters": 0, "hydrogen_bonds_taken_from_them": 4, "ωB97M-V_charge_on_them_e": -0.26, "ωB97M-V_chemical_potential_less_that_with_no_outer_waters_kJ_per_mol": -31.9}]}, {"species": "[CoCl(H₂O)₅]²⁺", "spin": "singlet", "spins_tried": ["singlet", "quintet"], "coordination_number": 6, "shape": "octahedral", "opposite_each_other": ["Cl and H₂O", "H₂O and H₂O", "H₂O and H₂O"], "bonds_to_the_centre": [{"donor": "Cl", "B3LYP-D4_lengths_Å": [2.213], "ωB97M-V_bond_orders": [0.6]}, {"donor": "H₂O", "B3LYP-D4_lengths_Å": [1.919, 1.92, 1.922, 1.923, 1.962], "ωB97M-V_bond_orders": [0.35, 0.35, 0.35, 0.35, 0.27]}], "ωB97M-V_charges_e": {"Co": 1.43, "Cl": -0.53, "H₂O, on average": 0.22}, "most_positive_proton": {"on": "O", "ωB97M-V_charge_e": 0.458, "B3LYP-D4_bond_length_Å": 0.976}, "ωB97M-V_levels_eV": {"highest filled": -10.973, "lowest empty": -1.569}, "ωB97M-V_dipole_D": 8.28, "ωB97M-V_SMD_solvation_energy_kJ_per_mol": -978.8, "CCSD_T1_diagnostic": 0.0313, "B3LYP-D4_zero_point_energy_kJ_per_mol": 345.0, "symmetry_number": 4, "searched": {"relaxations by the learned potential": 792, "constitutions ranked by DFT": 15, "forms that DFT began to relax": 21}, "other_forms": [{"form": "[CoCl(H₂O)₅]²⁺", "spin": "quintet", "shape": "octahedral", "donors": {"Cl": 1, "H₂O": 5}, "free_energy_above_it_with_no_outer_waters_kJ_per_mol": {"ωB97M-V": 34.2, "PBE0-D3(BJ)": -6.9, "r²SCAN-D4": 19.0, "LC-ωPBE-D3(BJ)": 33.8}}], "B3LYP-D4_harmonic_wavenumbers_cm⁻¹": "56i 86 106 132 158 164 173 205 216 220 224 254 259 264 344 428 438 461 493 503 620 637 652 657 687 787 795 802 832 842 1578 1582 1585 1590 1598 3679 3685 3688 3695 3701 3752 3756 3759 3763 3773", "B3LYP-D4_atoms_Å": "Co 0.000 0.000 0.000; Cl 0.722 1.215 -1.704; O -0.839 -1.287 -1.155; O -0.690 -1.055 1.503; O -1.647 0.986 0.039; O 1.621 -1.027 0.010; O 0.778 1.186 1.299; H 2.159 -0.914 -0.797; H -1.745 -1.020 -1.401; H -1.592 1.875 -0.358; H 0.788 2.125 1.036; H -0.103 -1.063 2.281; H 1.471 -1.986 0.108; H -0.367 -1.445 -1.994; H -0.843 -1.989 1.268; H 1.705 0.954 1.498; H -1.992 1.108 0.944", "its_clusters_with_outer_waters": [{"hydrogen_bonds_given_to_the_outer_waters": 9, "hydrogen_bonds_taken_from_them": 1, "ωB97M-V_charge_on_them_e": 0.8, "B3LYP-D4_bonds_to_the_centre_Å": {"Cl": [2.262], "H₂O": [1.915, 1.922, 1.923, 1.932, 1.933]}, "ωB97M-V_chemical_potential_less_that_with_no_outer_waters_kJ_per_mol": -73.7}], "the_first_cluster's_B3LYP-D4_atoms_Å": "Co 0.000 0.000 0.000; Cl 0.375 0.491 -2.176; O -1.343 -1.278 -0.547; O -0.416 -0.417 1.830; O -1.368 1.339 0.033; O 1.333 -1.398 0.030; O 1.358 1.236 0.569; H 1.981 -1.381 -0.734; H -2.144 -1.287 0.080; H -1.074 2.284 -0.130; H 1.033 1.981 1.154; H 0.255 -0.177 2.524; H 0.933 -2.310 0.051; H -1.678 -1.035 -1.425; H -0.649 -1.373 2.002; H 2.064 0.772 1.094; H -1.884 1.336 0.888; O 3.125 -0.215 1.999; H 4.088 -0.120 1.922; H 2.894 -1.024 1.506; O 0.290 -3.879 0.200; H -0.166 -4.179 -0.604; H 0.934 -4.576 0.403; O -1.241 -2.907 2.303; H -0.805 -3.376 1.557; H -2.120 -2.618 1.978; O 0.597 3.278 2.108; H 0.065 2.912 2.860; H 1.340 3.754 2.509; O -0.703 3.885 -0.214; H -0.056 4.073 -0.911; H -0.188 3.882 0.626; O -5.796 -1.751 0.239; H -6.396 -2.149 0.891; H -6.254 -0.947 -0.053; O 1.156 -0.017 3.956; H 2.014 -0.068 3.484; H 0.953 -0.932 4.275; O -2.827 1.253 2.280; H -3.532 1.915 2.350; H -2.179 1.467 2.994; O 0.373 -2.561 4.570; H -0.273 -2.729 3.849; H -0.125 -2.681 5.393; O -0.793 1.938 4.022; H -0.955 2.321 4.897; H -0.102 1.246 4.145; O -3.270 -1.329 1.202; H -3.224 -0.462 1.662; H -4.199 -1.439 0.884; O 3.045 -1.325 -1.989; H 2.615 -0.622 -2.508; H 3.908 -0.959 -1.739"}], "notes_on_the_results": {"doubts": ["[CoCl(H₂O)₅]²⁺: CCSD's T1 diagnostic is large, at 0.031, so CCSD(T) is less sure than usual."]}, "run_times": ["a search by a learned potential (OrbMol-v2, with a cheap continuum), with single points by B3LYP-D4 in C-PCM water in PySCF, 7 runs (3 to 22 atoms): 18 to 274 s each on 8 vCPUs (AMD EPYC, Intel Xeon).", "relaxation of the likeliest forms by B3LYP-D4 in C-PCM water, in PySCF, 15 runs (17 to 22 atoms): 262 to 1,761 s each on 8 vCPUs (AMD EPYC, Intel Xeon).", "a search by a learned potential (OrbMol-v2, with a cheap continuum), with single points and forces by B3LYP-D4 in C-PCM water in PySCF, 4 runs (17 to 22 atoms): 102 to 717 s each on 8 vCPUs (AMD EPYC, Intel Xeon).", "relaxation of the likeliest forms by B3LYP-D4 in C-PCM water, in PySCF (3 atoms): 17 s on 4 vCPUs (AMD EPYC).", "vibrations by B3LYP-D4 in C-PCM water, in PySCF (3 atoms): 5 s on 4 vCPUs (AMD EPYC).", "def2-TZVPD single points in PySCF, in four functionals in SMD water, and in ωB97M-V also in C-PCM and a vacuum, 31 runs (1 to 22 atoms): 9 to 1,139 s each on 4 vCPUs (AMD EPYC, Intel Xeon).", "vibrations by B3LYP-D4 in C-PCM water, in PySCF, 9 runs (17 to 19 atoms): 277 to 414 s each on 16 vCPUs (AMD EPYC, Intel Xeon).", "a search of outer waters by a learned potential (OrbMol-v2, with a cheap continuum), 10 runs (37 to 55 atoms): 419 to 1,279 s each on 32 vCPUs (AMD EPYC).", "relaxation with outer waters by B3LYP-D4 in C-PCM water, in PySCF, 10 runs (37 to 55 atoms): 214 to 1,268 s each on 16 vCPUs (AMD EPYC, Intel Xeon).", "vibrations with outer waters by B3LYP-D4 in C-PCM water, in PySCF, 16 runs (37 to 55 atoms): 642 to 3,059 s each on 32 vCPUs (AMD EPYC, Intel Xeon).", "def2-TZVPD single points in PySCF, in three functionals in SMD water, 6 runs (53 to 55 atoms): 1,227 to 1,896 s each on 16 vCPUs (AMD EPYC, Intel Xeon).", "single point by B3LYP-D4 in C-PCM water, in PySCF (1 atoms): 11 s on 4 vCPUs (AMD EPYC).", "def2-TZVPD single points in PySCF, in three functionals in SMD water, 4 runs (37 atoms): 501 to 639 s each on 8 vCPUs (AMD EPYC, Intel Xeon).", "a search by a learned potential (OrbMol-v2, with a cheap continuum and a closed-shell stand-in for the centre), with single points and forces by B3LYP-D4 in C-PCM water in PySCF (17 atoms): 211 s on 8 vCPUs (Intel Xeon).", "a search by a learned potential (OrbMol-v2, with a cheap continuum), with single points by B3LYP-D4 in C-PCM water in PySCF, 6 runs (17 to 22 atoms): 87 to 459 s each on 16 vCPUs (AMD EPYC, Intel Xeon).", "a search by a learned potential (OrbMol-v2, with a cheap continuum), with single points and forces by B3LYP-D4 in C-PCM water in PySCF, 4 runs (17 to 22 atoms): 134 to 240 s each on 16 vCPUs (AMD EPYC).", "a search by a learned potential (OrbMol-v2, with a cheap continuum and a closed-shell stand-in for the centre), with single points and forces by B3LYP-D4 in C-PCM water in PySCF (17 atoms): 192 s on 16 vCPUs (AMD EPYC)."]}